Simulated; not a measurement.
{"formula": "Mn3Pd12In", "space_group": "P4/mmm", "property": "plasma frequency and Fermi velocity", "method": {"name": "r²SCAN", "program": "The DFT code and BoltzTraP2 26.3.1", "known_error": "In our tests on 28 metals, its plasma frequencies missed the measured ones by 13% in the median and were mostly too high, most of all in the magnets Fe and FeSn, at 1.7 and 2.6 times the measured."}, "notes": ["BoltzTraP2 interpolated the bands from 1377 irreducible k-points. The sums over the Fermi surface are at 300 K, without spin–orbit coupling. The plasma frequency is Drude's, unscreened. All electrons are taken to have one mean free path λ, which isn't calculated. Correlations that make electrons heavier are left out.", "These are the figures of the magnetic order that is given, and can change much with that order.", "The remaining notes are on the crystal's structure and ground state.", "r²SCAN can give a metal moments that are too large, or that the real one lacks, and can choose the wrong order."], "caution": "The crystal's structure or ground state is in some doubt; see the notes after the results.", "structure": {"cell": {"a": 3.923, "c": 15.729}, "sites": [["Mn", "1a", 0, 0, 0], ["Mn", "2g", 0, 0, 0.2469], ["Pd", "1c", 0.5, 0.5, 0], ["Pd", "1d", 0.5, 0.5, 0.5], ["Pd", "2h", 0.5, 0.5, 0.2458], ["Pd", "4i", 0, 0.5, 0.123], ["Pd", "4i", 0, 0.5, 0.3693], ["In", "1b", 0, 0, 0.5]], "relaxed_in": "r²SCAN", "starting_structure": "a calculated one from the Alexandria database"}, "values": {"plasma_frequency_eV": 4.71, "rms_fermi_velocity_1e5_m_per_s": 3.89, "resistivity_times_mean_free_path_1e-16_ohm_m2": 10.6, "lowest_plasma_frequency_eV": 4.31, "highest_plasma_frequency_eV": 4.9, "resistivity_times_mean_free_path_along_best_axis_1e-16_ohm_m2": 9.68, "resistivity_times_mean_free_path_along_worst_axis_1e-16_ohm_m2": 13.2, "spin_polarisation_of_current_percent": 25}, "ground_state": {"method": "r²SCAN", "program": "dft", "energy_above_hull_meV_per_atom": 12, "magnetic_order": "ferromagnetic", "kind_of_order_is_decided_in_this_method": false}, "notes_on_the_results": {"notes": ["The plasma frequency is 4.90 eV in the ab plane and 4.31 along c, with a root mean square of 4.71.", "The resistivity times λ is 9.68 × 10⁻¹⁶ Ω m² in the ab plane and 13.2 along c, with a harmonic mean of 10.6.", "The mean plasma frequency is 3.72 eV for the majority spin and 2.89 eV for the minority spin, which add in squares. In these sums the two spins have 0.29 and 0.56 states per eV and atom, with root-mean-square velocities of 5.26 and 2.94 × 10⁵ m/s. With one relaxation time, the current's spin polarisation is 25%, in favour of the majority spin.", "The remaining notes are on the crystal's structure and ground state.", "The magnetic order is undecided, since the lowest states are too close to rank with confidence."]}, "run_times": {"this_property": ["r²SCAN single point with band energies, 20 runs (16 atoms, 1,152 k-points, spin-polarised): from 49 s (bands at 44 k-points) to 3.2 min (bands at 160 k-points) on 16 vCPUs, summing to 29 min.", "BoltzTraP2, band interpolation and Boltzmann transport, 5 runs (16 atoms): from 6 s (25 bands, 44 irreducible k-points) to 28 s (25 bands, 1,377 irreducible k-points) on 4 vCPUs (AMD EPYC), summing to 71 s.", "Together these used 7.8 vCPU-hours."]}}